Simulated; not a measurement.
{"formula": "Zr3Co8Au", "space_group": "P3m1", "property": "electric field gradients and quadrupole couplings", "method": {"name": "r²SCAN", "program": "dft", "known_error": "These runs use the DFT code's usual PAW data, as the ground state did."}, "notes": ["The gradients are for atoms at rest. Vzz is the tensor's principal value of largest size. A coupling is the size of eQVzz/h, for the isotope's tabulated quadrupole moment Q (Stone, IAEA, INDC(NDS)-0833, 2021). A site's number counts its element's sites in the structure's order.", "Spin–orbit coupling is left out, which can move the gradients at and beside Au. In our tests it moved some heavy elements' by next to nothing, and Bi's in Bi₂Se₃ by over half.", "The gradients are those of the magnetic state, whose order, uneven filling of the orbitals or slight distortion can give a site a gradient or an asymmetry that the structure's symmetry forbids. Where it makes a site's atoms differ, the largest is given. An NQR line leaves out the hyperfine field of that order, which would split it.", "The remaining notes are on the crystal's structure and ground state.", "r²SCAN puts the magnetic metals Cr, Fe and Co too low in energy beside many of their compounds, so one that has been made can seem unstable, most of all where that element is among its competing phases.", "r²SCAN can give a metal moments that are too large, or that the real one lacks, and can choose the wrong order."], "caution": "The crystal's structure or ground state is in some doubt; see the notes after the results.", "structure": {"cell": {"a": 4.862, "c": 8.037}, "sites": [["Zr", "1a", 0, 0, 0], ["Zr", "1a", 0, 0, 0.3851], ["Zr", "1b", "1/3", "2/3", 0.535], ["Co", "1c", "2/3", "1/3", 0.4478], ["Co", "1c", "2/3", "1/3", 0.9555], ["Co", "3d", 0.4979, 0.5021, 0.2018], ["Co", "3d", 0.8303, 0.1697, 0.6991], ["Au", "1b", "1/3", "2/3", 0.8949]], "relaxed_in": "r²SCAN", "starting_structure": "a calculated one from the Alexandria database"}, "values": {"sites": {"Zr1": {"Vzz_1e21_V_per_m2": 1.39, "asymmetry": 0.0, "isotope": "91Zr", "quadrupole_coupling_size_MHz": 5.94, "highest_NQR_line_MHz": 1.78}, "Zr2": {"Vzz_1e21_V_per_m2": -1.54, "asymmetry": 0.0, "isotope": "91Zr", "quadrupole_coupling_size_MHz": 6.55, "highest_NQR_line_MHz": 1.97}, "Zr3": {"Vzz_1e21_V_per_m2": -0.32, "asymmetry": 0.0, "isotope": "91Zr", "quadrupole_coupling_size_MHz": 1.37, "highest_NQR_line_MHz": 0.41}, "Co1": {"Vzz_1e21_V_per_m2": -5.31, "asymmetry": 0.0, "isotope": "59Co", "quadrupole_coupling_size_MHz": 53.9, "highest_NQR_line_MHz": 11.5}, "Co2": {"Vzz_1e21_V_per_m2": -1.78, "asymmetry": 0.0, "isotope": "59Co", "quadrupole_coupling_size_MHz": 18.0, "highest_NQR_line_MHz": 3.86}, "Co3": {"Vzz_1e21_V_per_m2": -1.95, "asymmetry": 0.56, "isotope": "59Co", "quadrupole_coupling_size_MHz": 19.8, "highest_NQR_line_MHz": 4.09}, "Co4": {"Vzz_1e21_V_per_m2": -5.42, "asymmetry": 0.14, "isotope": "59Co", "quadrupole_coupling_size_MHz": 55.1, "highest_NQR_line_MHz": 11.8}, "Au": {"Vzz_1e21_V_per_m2": -0.51, "asymmetry": 0.0, "Vzz_axis": "along c (towards a neighbouring Zr)", "isotope": "197Au", "quadrupole_coupling_size_MHz": 6.81, "highest_NQR_line_MHz": 3.4}}}, "ground_state": {"method": "r²SCAN", "program": "dft", "energy_above_hull_meV_per_atom": 52, "magnetic_order": "ferromagnetic", "kind_of_order_is_decided_in_this_method": false}, "notes_on_the_results": {"notes": ["By Löwdin's projections in the DFT code, Au's d orbitals hold 9.58 electrons, and dxy + dx²−y² − (dxz + dyz)/2 − dz² is 0.00, with z along the axis of Vzz. These counts move charge from anions to cations, so they compare only between sites with like neighbours, and to about 0.03 electron. A positive imbalance makes Vzz more positive, but uneven p orbitals, which aren't counted, often outweigh it.", "The gradient at Au is less sure than the known error says. Those of linear gold(I) were 11 to 38% too small, and those of square-planar gold(III) up to 1.9 mm/s off, most of all where the measured one is near zero.", "At Zr1, Zr2, Zr3, Co1, Co2, Co3 and Co4, a coarser mesh of k-points may change the gradient by up to a quarter, or by 0.04 × 10²¹ V/m² where it is small.", "The remaining notes are on the crystal's structure and ground state.", "The magnetic order is undecided, since the lowest states are too close to rank with confidence."]}, "run_times": {"this_property": ["r²SCAN single point with electric field gradients (12 atoms, 1,352 k-points, spin-polarised): 3.7 min on 16 vCPUs (Intel Xeon).", "r²SCAN single point with electric field gradients on a coarser k-mesh as a check (12 atoms, 600 k-points, spin-polarised): 2.3 min on 4 vCPUs (Intel Xeon).", "r²SCAN single point (12 atoms, 600 k-points, spin-polarised): 90 s on 16 vCPUs (AMD EPYC).", "Together these used 92 vCPU-minutes."]}}